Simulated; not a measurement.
{"molecule": "Ru(CO)2(PF3)", "what": "The cross section and rate for the ionisation of dicarbonyl(trifluorophosphine)ruthenium by electrons, with its polarisability, in the gas", "formula": "C2F3O2PRu", "ligands": {"CO": "carbonyl", "PF3": "trifluorophosphine"}, "about": "Each species is calculated as one molecule in vacuum, in its lowest form found. Molecules are chosen to fill series, and some have never been made.", "series": ["The ions of M(CO)2(PF3), in the gas", "The ions of Ru(CO)2L (L neutral), in the gas", "The ions of Ru(CO)ₙ(PF3), in the gas", "The ions of Ru(CO)₃₋ₙ(PF3)ₙ, in the gas"], "method": {"structure": "The lowest form found of the neutral, a singlet, from starts that the learned potential OrbMol-v2 proposed. It was relaxed in ωB97X-D3(BJ), in PySCF.", "cross_section": "The binary-encounter-Bethe (BEB) model of Kim and Rudd (Phys. Rev. A 50, 3954), a formula with no fitted constant, on the binding and kinetic energies of Hartree–Fock orbitals from PySCF 2.15.1. Those are in def2-TZVP. The level with the largest share (96%) of the orbital that ωB97X-D3(BJ)'s ion lacks is moved to ωB97M-V's vertical ionisation energy, as is any that lies above that, and the others keep Hartree–Fock's energies, which are often too deep. The rates depend strongly on those levels, so they're rougher than the peak. It's the total over all the ions that a collision gives, but leaves out excitation followed by autoionisation. Orbitals of like energies are listed together. Atoms beyond Ne have that basis uncontracted, and SBKJC core potentials, after Huo and Kim (Chem. Phys. Lett. 319, 576). Ionisation from those cores is left out.", "on_G₀W₀'s_levels": "The same sum, on ωB97X-D3(BJ)'s orbitals in that basis, with their binding energies from PySCF's G₀W₀ (density-fitted, by analytic continuation), and with no level moved. Each estimates a band of the photoelectron spectrum, without spin–orbit coupling, though beyond about 20 eV a real band often breaks up into satellites. Levels that DFT puts deeper than 40 eV only keep DFT's energies, and are marked so. A level's make-up is Löwdin's, in the free atoms' orbitals.", "dipole_and_polarisability": "ωB97M-V without its VV10 term, in PySCF, with all electrons in x2c-TZVPPall and diffuse functions. The polarisability is the electronic part alone, from the dipole in small static fields."}, "checks_against_measurements": ["On 1 measured peak cross section of a transition metal's compound, BEB on Hartree–Fock's levels is off by 0.30 Å² (2.0%), but that is too few to judge. BEB on G₀W₀'s levels is off by 9.7%.", "The rates, and the cross sections away from the peak, aren't checked.", "On 23 measured first photoelectron bands of transition metals' compounds (mostly closed shells), G₀W₀ is off by a mean of 0.25 eV (2.6%) and at most 0.7 eV, which passes the limit of 5% that was set beforehand. Their deeper levels aren't checked.", "On 16 measured polarisabilities (of hydrides, halides, three metallocenes and OsO4), ωB97M-V is off by a mean of 0.31 Å³ (3.6%), which passes the limit of 6% that was set beforehand, as do its trends. It had no case like this one, so this counts as unchecked."], "vertical_ionisation_energy_eV": {"ωB97M-V": 7.94, "PBE0-D3(BJ)": 8.07, "r²SCAN-D4": 8.14, "B2GP-PLYP-D3(BJ)": 8.39}, "Hartree–Fock_orbitals_[binding_eV,kinetic_eV,electrons]": [[9.0, 56.9, 2, "moved to the ionisation energy"], [9.4, 56.6, 2], [10.4, 59.6, 2], [11.5, 59.4, 2], [14.7, 51.7, 2], [16.7, 53.4, 2], [17.5, 53.8, 8], [18.2, 90.7, 2], [18.5, 64.8, 2], [18.6, 75.3, 2], [18.7, 84.5, 2], [19.8, 81.2, 4], [21.1, 68.5, 2], [21.7, 73.3, 6], [22.2, 65.0, 2], [25.2, 63.2, 2], [41.0, 77.6, 4], [44.6, 104.7, 4], [46.1, 92.6, 2], [59.6, 59.2, 6], [86.8, 36.9, 2], [309.7, 436.2, 4], [562.0, 794.4, 4], [716.8, 1013.4, 6]], "BEB_cross_section_Å²": {"8 eV": 0.0081, "10 eV": 0.379, "12 eV": 1.05, "15 eV": 2.17, "20 eV": 4.22, "30 eV": 8.79, "50 eV": 13.4, "70 eV": 15.1, "100 eV": 15.6, "200 eV": 13.6, "500 eV": 8.63, "1000 eV": 5.41}, "its_peak": {"eV": 96, "Å²": 15.6}, "BEB_rate_coefficient_for_Maxwellian_electrons_m³_per_s": {"kT = 2 eV": {"value": 5.3e-16, "with_the_methods'_highest_and_lowest_ionisation_energies": [4.5e-16, 5.3e-16]}, "kT = 3 eV": {"value": 3.3e-15, "with_the_methods'_highest_and_lowest_ionisation_energies": [3e-15, 3.3e-15]}, "kT = 5 eV": {"value": 1.8e-14, "with_the_methods'_highest_and_lowest_ionisation_energies": [1.7e-14, 1.8e-14]}, "kT = 10 eV": {"value": 9.2e-14, "with_the_methods'_highest_and_lowest_ionisation_energies": [8.9e-14, 9.2e-14]}}, "on_G₀W₀'s_levels": {"G₀W₀_levels_[binding_eV,kinetic_eV,electrons,make-up]": [[7.9, 57.5, 2, "76% Ru 4d"], [8.5, 57.6, 2, "67% Ru 4d"], [9.1, 60.4, 2, "85% Ru 4d"], [10.2, 60.7, 2, "76% Ru 4d"], [13.4, 59.9, 2, "37% F 2p, 26% Ru 4d"], [14.5, 58.9, 2, "31% C 2s, 25% C 2p"], [15.8, 56.0, 6, "60% O 2p, 28% C 2p"], [15.9, 78.7, 2, "65% F 2p, 21% O 2p"], [15.9, 88.4, 4, "90% F 2p"], [16.2, 59.3, 4, "36% O 2p, 22% C 2p"], [17.3, 79.6, 4, "92% F 2p"], [18.5, 63.4, 2, "65% F 2p"], [19.1, 62.2, 2, "32% O 2p, 25% C 2s"], [19.2, 73.6, 6, "54% F 2p"], [22.5, 63.0, 2, "57% F 2p, 24% P 3s"], [34.7, 78.7, 4, "57% O 2s"], [38.2, 105.4, 4, "88% F 2s"], [39.7, 90.0, 2, "75% F 2s"], [52.1, 60.1, 2, "99% Ru 4p", "DFT's"], [53.2, 59.5, 4, "98% Ru 4p", "DFT's"], [76.3, 37.3, 2, "95% Ru 4s", "DFT's"], [283.0, 435.4, 4, "99% C 1s", "DFT's"], [525.3, 793.7, 4, "100% O 1s", "DFT's"], [675.0, 1012.8, 6, "100% F 1s", "DFT's"]], "BEB_cross_section_Å²": {"8 eV": 0.0205, "10 eV": 0.634, "12 eV": 1.58, "15 eV": 2.91, "20 eV": 5.95, "30 eV": 11.4, "50 eV": 16.4, "70 eV": 18.1, "100 eV": 18.5, "200 eV": 15.9, "500 eV": 9.96, "1000 eV": 6.21}, "its_peak": {"eV": 92, "Å²": 18.5}, "BEB_rate_coefficient_for_Maxwellian_electrons_m³_per_s": {"kT = 2 eV": 7.8e-16, "kT = 3 eV": 4.7e-15, "kT = 5 eV": 2.5e-14, "kT = 10 eV": 1.2e-13}, "agreement": "Its first level, at 7.86 eV, is 1% below ωB97M-V's vertical ionisation energy without its spin–orbit shift. Its peak is 19% above that on Hartree–Fock's levels, and its rate at kT = 3 eV is 42% above theirs."}, "in_ωB97M-V": {"dipole_moment_D": 2.59, "mean_polarisability_Å³": 14.0}, "atoms_in_ωB97X-D3(BJ)_Å": "Ru 0.000 0.000 0.000; C -1.214 0.065 -1.479; O -1.901 0.290 -2.362; C 1.116 0.979 1.217; O 1.732 1.711 1.839; F 1.475 0.870 -2.685; P 1.557 -0.006 -1.394; F 3.002 0.389 -0.953; F 1.908 -1.356 -2.104", "run_times": ["ωB97X-D3(BJ) relaxations of a neutral species, with its vibrations, and its single points in four functionals and with spin–orbit coupling, and its ions at that structure, its Hartree–Fock orbitals and its dipole in small fields, in PySCF (9 atoms): 2,921 s on 8 vCPUs (AMD EPYC).", "ωB97X-D3(BJ) single points of a neutral and its cation, with the neutral's Hartree–Fock orbitals and G0W0 levels, in PySCF (9 atoms): 140 s on 8 vCPUs (Intel Xeon)."]}